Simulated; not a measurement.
{"formula": "AgInO2", "space_group": "R-3m", "property": "point defect", "of": {"defect": "Ni on In's site"}, "method": {"name": "r²SCAN supercell at one k-point, searched from several starting structures in PBEsol, corrected for its size, and set against HSE06's band edges", "program": "VASP 6.6.1, with our DFT code for the band edges and the permittivity, and pydefect 0.10.1 for the correction", "known_error": "Twenty-nine levels of Ti to Cu, nearly all in tetrahedral semiconductors, were 0.2 eV from measured ones on average, but both in gaps of over 3.5 eV were 0.8 too high; formation energies were 0.5 eV off for Schottky and Frenkel pairs, nearly all in halides, and a like calculation of neutral oxygen vacancies was 0.8 eV off."}, "notes": ["Charges from +1 to −3 were calculated, in a supercell of 64 atoms whose images lie 9.9 Å apart. There, at one k-point, VASP relaxed 20 defect structures with PBEsol, and then, with r²SCAN, the best at each charge that the defect held. A relaxation stops, often at its first step in the second functional, once it is predicted to gain under 4 meV more in the first or 8 meV in the second, and that gain is counted. One that runs out of steps may have up to 50 meV left. The size correction (after Kumagai and Oba) uses a static permittivity of 7.4 to 9.0 by axis.", "Where Ni has a partly filled d or f shell, its levels are less sure, since r²SCAN misplaces such a shell.", "Only the nearest neighbours are listed, so longer bonds may be left out.", "The remaining notes are on the crystal's structure and ground state.", "r²SCAN puts Cu's and Ag's filled d levels too high, so such a compound's gap is typically 0.8 to 1.5 eV too narrow, and can close."], "caution": "Some of these results are doubtful; see the notes after them.", "structure": {"cell": {"a": 3.284, "c": 18.951}, "sites": [["Ag", "3a", 0, 0, 0], ["In", "3b", 0, 0, 0.5], ["O", "6c", 0, 0, 0.11]], "relaxed_in": "r²SCAN", "starting_structure": "a measured one from the Crystallography Open Database"}, "values": {"host_band_gap_eV": 1.62, "stable_charges": [1, 0, -1], "transition_levels": [{"charges": "+1/0", "above_valence_band_eV": 0.74, "below_conduction_band_eV": 0.88}, {"charges": "0/-1", "above_valence_band_eV": 1.21, "below_conduction_band_eV": 0.41}], "formation_energy_with_fermi_level_at_valence_band_top_eV": {"+1": -0.06, "0": 0.68, "-1": 1.89}, "formation_energy_with_fermi_level_in_mid_gap_eV": 0.68, "growth_for_these_energies": {"chemical_potentials_from_elements_at_0_K_eV": {"Ni": -1.84, "In": -3.59}, "in_equilibrium_with": ["elemental Ag", "solid In₂O₃ from the Materials Project", "solid AgNiO₂ from the Materials Project"]}, "unpaired_electrons": {"+1": 0, "0": 1, "-1": 2}, "capture_of_a_carrier": {"charge_before": 1, "captures": "electron", "zero_phonon_line_eV": 0.88, "relaxation_energy_eV": 0.62, "mean_phonon_energy_meV": 57, "huang_rhys_factor": 11.0, "classical_barrier_to_nonradiative_capture_eV": 0.03, "emission_peak_if_radiative_eV": null, "emission_width_at_300_K_eV": null}}, "ground_state": {"method": "r²SCAN", "program": "our DFT code", "energy_above_hull_meV_per_atom": 0, "magnetic_order": "none"}, "notes_on_the_results": {"notes": ["Aligned by the mean electrostatic potential, HSE06's valence-band top lies 0.66 eV below r²SCAN's, and its conduction-band bottom 0.23 eV above r²SCAN's, whose gap is 0.73 eV with the supercell's settings. Unless it is said below, a deep level stays put while those edges move, so its depth changes by that edge's shift.", "At a charge of −1, with two unpaired electrons and 85% of the atoms' spin on one Ni, it has 6 O at 2.10 Å, where In had 6 O at 2.18 Å. At a charge of 0, with one unpaired electron and 74% of the atoms' spin on one Ni, it has 6 O at 1.95 to 2.13 Å, where In had 6 O at 2.18 Å. At a charge of +1, it has 6 O at 1.93 Å, where In had 6 O at 2.18 Å.", "By these energies the crystal can't form from O₂ at 1000 K and 1 bar (−1.10 eV for O), so the growth that needs the least of that gas is taken, whether or not it is the best.", "At a charge of +1 the defect can capture an electron from the conduction-band bottom, which frees 0.88 eV. The atoms then move, by 2.4 amu^½ Å in mass-weighted distance, and give 0.62 eV to phonons, so the emission peaks at 0.26 eV. Of that relaxation, 0.14 eV is the correction for the cell's size, mostly for the ions' polarisation beyond it. The motion and its forces are only those within the cell. By the forces that set off that motion, the phonons' mean energy is 57 meV, and so the Huang–Rhys factor is 11. That makes the band 0.44 eV wide at half its height in the cold, and 0.50 eV at 300 K. The two states' parabolas cross 0.03 eV up, which is the classical barrier to capture without light. Any error in HSE06's gap passes into these energies. Stiff modes rule the phonons' mean energy, so the Huang–Rhys factor is a lower bound. This isn't the light of a transition within Ni's own d or f shells, which wasn't calculated. By these energies so much of what the capture frees goes to phonons that it would hardly give light, so its peak and width are only for information. In our tests in GaN, this method's emission peaks were 0.15 to 0.9 eV too low.", "With the Fermi level less than 0.06 eV above the valence-band top its energy is below zero, so it would form until it had pushed the Fermi level back."]}, "run_times": {"this_property": ["Our DFT code, r²SCAN single point (4 atoms, 196 k-points): 3 s on 4 vCPUs (AMD EPYC).", "Our DFT code, HSE06 single point with band energies (4 atoms, 256 k-points, bands at 3 k-points): 82 s on 16 vCPUs (Intel Xeon).", "Our DFT code, r²SCAN single point with band energies (4 atoms, 432 k-points, bands at 4 k-points): 4 s on 4 vCPUs (Intel Xeon).", "Our DFT code, r²SCAN DFPT Γ-point phonons, permittivity and Born charges with their ground state (4 atoms, 256 k-points, 256-point k-mesh for the field's response in a reduced basis): 5.4 min on 4 vCPUs (Intel Xeon).", "pydefect, finite-size charge corrections, 20 runs: 2 to 3 s each on 4 vCPUs (AMD EPYC), summing to 50 s.", "Its runs, timed or not, include those on the perfect crystal, and any on an element, but not those behind its hull of competing phases."]}}